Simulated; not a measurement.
{"defect": "Hf in place of Si", "place": "2.1 Å into the Si₀.₇₅Ge₀.₂₅ from interface 1, the (001) interface of Si₀.₇₅Ge₀.₂₅ under Si", "stack": "Si₀.₇₅Ge₀.₂₅ on Si(001)", "series": ["an impurity on one Si site of Si₀.₇₅Ge₀.₂₅ (at atom Si102) in a stack of Si₀.₇₅Ge₀.₂₅ on Si(001), by its element"], "model": "The clean cell has 240 atoms and is 12.2 × 12.2 Å in the plane. It repeats 17 Å of Si₀.₇₅Ge₀.₂₅ and 16 Å of Si, with no vacuum. The cell is a coherent (001) superlattice of 17 Å of Si₀.₇₅Ge₀.₂₅ and 16 Å of Si, with Si's r²SCAN lattice constant in the plane (a = 5.444 Å). The Si₀.₇₅Ge₀.₂₅ is compressed by 0.9%. The alloy is quasi-random, with nearly its mean composition in each plane, and its band edges are those of a small cell that was chosen to match larger random ones'. It was built from the ideal lattices, and r²SCAN relaxed its atoms and, with the alloy ordered, its period.", "method": "Plane-wave PAW DFT in our DFT code, with waves that fade out about a cutoff of 510 eV and end at 561, the one k-point (¼, ¼, ¼) and 0.01 eV of Gaussian smearing. The meta-GGA r²SCAN and the screened hybrid HSE06 each relaxed all the atoms, at a fixed lattice. The learned potential PET-MAD, which knows no charge, relaxed 46 starts near this site and proposed 10 forms. Rough neutral single points, and then the relaxed states' orbitals, suggested which charges could be stable with the Fermi level between about -0.2 and 1.1 eV on HSE06's scale below. No charge past ±4 was tried, nor past ±2 in a cell that differs from the clean one only by an O atom or an added H. r²SCAN relaxed the likeliest forms, and some that were built by rule, with the charge +2, +1, 0, −1 or −2. In each charge that it held, it also relaxed any new form among the lowest two that another learned potential found from those forms and 32 or more distortions. That search had two rounds, whose starts and forms are counted together, repeats included. The second had more and other distortions, and handed up to twice as many forms to r²SCAN. HSE06 relaxed the lowest of them and further starts, with the charge +2, +1 or 0. Each charge's lowest state was then solved again, in every functional, with a free spin and a search for lower electronic states. A charge counts only if it stays at the defect. Its periodic images are removed by this study's own solution of Komsa and Pasquarello's model, with a Gaussian charge and a fitted dipole between layers of calculated permittivity, lined up at the far atoms. As a check, HSE06 relaxed each state again in a cell of twice the area, without that search. A layer's band edges are calculated apart, in the same functional on a k-mesh, and lined up by the potential at its inner atoms. They are the bulk material's, and lack a thin layer's confinement, though a monolayer's are those of the lone sheet. A crystal's have r²SCAN's shift from spin–orbit coupling, which nothing else has, and a glass's lie in the tails of its bands. No energy has vibrations or temperature.", "known_errors": "Against 10 measured levels of dangling bonds at Si and SiC under SiO₂, HSE06 was 0.58 eV off on average (28% of the gap). That failed our check, as it did no better between like cases than predicting no change. On Si its +1/0 levels were on average 0.31 eV too low (28%), and its 0/−1 levels 0.13 eV too high (12%). On SiC those of a C adatom over a second-layer C, which may not be the measured centre, were 2.01 eV too high (62%). Against 46 measured levels of main-group defects in bulk crystals, placed in the middle of such stacks' channels, HSE06 gave a value for 43, and was 0.13 eV off on average (7% of the gap). That missed our marks, but beat predicting no change between like cases. Against 24 measured levels of transition metals placed likewise, HSE06 was 0.18 eV off on average (13% of the gap). That passed our check. Against 7 measured valence offsets of heterojunctions, HSE06 was 0.12 eV off on average (23% of their size). That missed our marks, but beat predicting no change between like cases. HSE06's isotropic hyperfine couplings were a median of 22% from 9 measured ones. That missed our marks, but beat predicting no change between like cases. This stack's HSE06 barrier for holes from Si₀.₇₅Ge₀.₂₅ into Si, as a mean over its interfaces, is 0.04 eV (21%) over the median of 4 laboratories' measurements. A 4×4 k-mesh moved r²SCAN's formation energies of seven defects by up to 0.03 eV (about 1%) in a stack on Si that is 12 Å wide, and a Si vacancy's by 0.18 eV (about 5%) in one of 11 Å. The search for forms had one round unless the method says two, and it can miss a lower one, above all in a glass. After one round, a harder search put some charge over 0.1 eV lower in r²SCAN in 18 of 70 random defects, by 0.55 eV on average (19% of those formation energies) and up to 1.3. After two, a third round did so in 8 of 50 others, by 0.47 eV on average (23% of those formation energies) and up to 1.0. A state with fewer than two unpaired electrons had our DFT code's light search for lower electronic states, and its standard one lowered none of 180 such states. In 139 defects, VASP's r²SCAN levels on the same structures differed by 0.02 eV on average (0.8% of the first layer's HSE06 gap).", "notes": ["In HSE06 these atoms have left their sites in the clean stack, by up to 1.7 Å: in charge +2, Hf241. The energies and levels of such a charge include that rearrangement.", "At a level outside the gap of Si₀.₇₅Ge₀.₂₅, one of the two charges would in time give its carrier to those bands. It stays at the defect here, since this thin cell's gap is wider or its own atoms hold it."], "conventions": "Edges, levels and orbitals count from each functional's own valence edge of Si₀.₇₅Ge₀.₂₅, where that layer comes nearest to the defect. A formation energy has the Fermi level there, and exchanges atoms with hcp Hf and Si. A solid element has its r²SCAN structure, a dense k-mesh, and no spin unless it's Cr, Mn, Fe, Co or Ni. A hybrid's energy for a metal is a doubtful zero, as the program often warned there of an unstable state, and its search lowered Co and Ni by 0.1 to 0.3 eV an atom. Atoms keep their numbers in the clean stack. The near atoms' places count from the defect's centre, with z across the layers. Each is at its periodic image nearest that, so a bond may cross the cell's edge. An IAO charge is an atom's charge in our DFT code's intrinsic atomic orbitals. A distortion includes any shift of whole layers against each other, which so small a cell can exaggerate.", "the_site_in_the_clean_stack_in_HSE06": {"atoms": [{"atom": "Si102", "bonds_angstrom": ["Si 2.354", "Si 2.360", "Si 2.360", "Si 2.360"], "bond_angles_degrees": [107.9, 108.9, 109.3, 110.1, 110.3, 110.4], "iao_charge": 0.0}]}, "band_edges_eV": {"HSE06": {"Si₀.₇₅Ge₀.₂₅": {"valence": 0.0, "conduction": 0.91}, "Si": {"valence": -0.26, "conduction": 0.86}}, "HISS": {"Si₀.₇₅Ge₀.₂₅": {"valence": 0.0, "conduction": 1.17}, "Si": {"valence": -0.28, "conduction": 1.12}}, "TASK": {"Si₀.₇₅Ge₀.₂₅": {"valence": 0.0, "conduction": 0.83}, "Si": {"valence": -0.25, "conduction": 0.76}}, "r²SCAN": {"Si₀.₇₅Ge₀.₂₅": {"valence": 0.0, "conduction": 0.57}, "Si": {"valence": -0.24, "conduction": 0.52}}, "G₀W₀ from HSE06, in the bulk crystal, on HSE06's scale, with no like correction to the defect's levels": {"known_error": "G₀W₀'s edges aren't shown to be better than the hybrids'. It has no vertex terms or vibrations, its gap of Si is 1.41 eV, or 26% over the 1.12 measured at room temperature, and a start from r²SCAN made seven crystals' gaps 6 to 15% narrower.", "Si₀.₇₅Ge₀.₂₅": {"valence": -0.55, "conduction": 0.62}, "Si": {"valence": -0.81, "conduction": 0.6}}}, "lowest held charges as the Fermi level rises through the gap of Si₀.₇₅Ge₀.₂₅": {"HSE06": ["0"], "HISS": ["0"], "TASK": ["0"], "r²SCAN": ["0"]}, "charge_transition_levels": [{"charges": "+2/0", "eV": {"HSE06": -0.28, "HISS": -0.32, "TASK": -0.56, "r²SCAN": -0.41}, "against Si₀.₇₅Ge₀.₂₅": {"under the valence edge": ["HSE06", "HISS", "TASK", "r²SCAN"]}, "in_HSE06": {"both_charges_can_be_the_lowest": true, "mass_weighted_distortion_angstrom_root_u": 22.1, "note": "The two charges differ in their bonds, so the distortion and any relaxation energy include that rebonding, which may have a barrier.", "from the edges of Si₀.₇₅Ge₀.₂₅, eV": {"over_valence": -0.28, "under_conduction": 1.19}, "from the edges of Si, eV": {"over_valence": -0.02, "under_conduction": 1.14}, "eV in a cell of twice the area": -0.29}}], "charge_states": [{"charge": "+2", "formation_energy_eV": {"HSE06": 3.06, "HISS": 3.15, "r²SCAN": 3.2}, "in_HSE06": {"net_spin_moment_mu_B": 0, "atoms": [{"atom": "Hf241", "bonds_angstrom": {"Si92": 2.569, "Si97": 2.575, "Si112": 2.588, "Si110": 2.727, "Si82": 2.74, "Si90": 2.746, "Si100": 3.143, "Ge93": 3.155, "Ge72": 3.2}, "iao_charge": 0.58}], "new_bonds_angstrom": {"Ge72–Hf241": 3.2, "Si82–Hf241": 2.74, "Si90–Hf241": 2.75, "Si92–Hf241": 2.57, "Ge93–Hf241": 3.16, "Si97–Hf241": 2.57, "Si100–Hf241": 3.14, "Si110–Hf241": 2.73, "Si112–Hf241": 2.59}, "largest_move_of_a_host_atom_angstrom": {"within 5 Å": 0.22, "beyond": 0.1}, "localised_orbitals": [{"eV": 0.01, "spin": "both", "filling": 0.0, "share_on_the_near_atoms": 0.52, "largest_shares": {"Si117": 0.28}}, {"eV": 0.58, "spin": "both", "filling": 0.0, "share_on_the_near_atoms": 0.56, "largest_shares": {"Hf241": 0.21, "Si92": 0.04, "Si112": 0.04, "Si97": 0.04}}], "included_correction_for_periodic_images_eV": 0.2, "near_atoms_angstrom": {"Hf241": [-0.42, 1.27, -0.95], "Si117": [0.59, -1.69, 1.37], "Si112": [-0.56, 1.71, 1.59], "Si92": [-1.85, -0.83, -1.34], "Si97": [1.99, 0.45, -1.32], "Ge106": [1.18, -3.57, -0.03], "Si121": [-1.21, -2.34, 2.75], "Si127": [2.42, -1.12, 2.73], "Si110": [-1.23, 3.64, 0.11], "Si82": [1.34, 2.36, -2.75], "Si90": [-2.49, 1.11, -2.75], "Si109": [-3.67, -1.26, 0.02], "Si107": [3.71, 1.25, 0.03], "Si87": [2.48, -1.27, -2.83], "Si130": [-2.44, 1.24, 2.87], "Si122": [1.25, 2.5, 2.82], "Si81": [-1.23, -2.52, -2.83], "Ge93": [0.65, 4.21, -1.32], "Si100": [-3.0, 3.01, -1.37], "Ge72": [-0.58, 1.74, -4.11]}}, "change of HSE06's formation energy in a cell of twice the area, eV": 0.02, "higher_forms_without_the_electronic_search": {"HSE06": [{"eV_higher": 0.05, "net_spin_moment_mu_B": 0, "new_bonds_angstrom": {"Si97–Hf241": 2.59, "Si107–Hf241": 2.71, "Si112–Hf241": 2.57, "Si114–Hf241": 3.11, "Si117–Hf241": 2.56, "Si118–Hf241": 3.12, "Si122–Hf241": 2.73, "Si127–Hf241": 2.73, "Si137–Hf241": 3.17}}], "r²SCAN": [{"eV_higher": 0.06, "net_spin_moment_mu_B": 0, "new_bonds_angstrom": {"Si77–Hf241": 3.24, "Si81–Hf241": 2.76, "Si87–Hf241": 2.77, "Si92–Hf241": 2.57, "Si94–Hf241": 3.17, "Si96–Hf241": 3.17, "Si97–Hf241": 2.56, "Ge106–Hf241": 2.75, "Si117–Hf241": 2.58}}]}}, {"charge": "0", "formation_energy_eV": {"HSE06": 2.5, "HISS": 2.51, "r²SCAN": 2.39}, "in_HSE06": {"net_spin_moment_mu_B": 0, "atoms": [{"atom": "Hf241", "bonds_angstrom": {"Si117": 2.591, "Si112": 2.595, "Si92": 2.595, "Si97": 2.596}, "bond_angles_degrees": [106.5, 108.5, 109.0, 110.4, 111.2, 111.2], "iao_charge": 0.92}], "new_bonds_angstrom": {"Si92–Hf241": 2.6, "Si97–Hf241": 2.6, "Si112–Hf241": 2.6, "Si117–Hf241": 2.59}, "largest_move_of_a_host_atom_angstrom": {"within 5 Å": 0.25, "beyond": 0.06}, "included_correction_for_periodic_images_eV": 0.0, "near_atoms_angstrom": {"Hf241": [0.0, 0.0, 0.0], "Si117": [0.67, -1.96, 1.56], "Si112": [-0.65, 1.98, 1.55], "Si92": [-1.98, -0.69, -1.53], "Si97": [2.02, 0.61, -1.5], "Si109": [-3.65, -1.23, 0.01], "Si110": [-1.24, 3.67, 0.04], "Si82": [1.27, 2.41, -2.77], "Ge106": [1.22, -3.7, 0.0], "Si107": [3.7, 1.22, 0.02], "Si90": [-2.48, 1.21, -2.78], "Si122": [1.25, 2.47, 2.81], "Si130": [-2.43, 1.23, 2.85], "Si81": [-1.23, -2.48, -2.82], "Si127": [2.48, -1.23, 2.82], "Si121": [-1.2, -2.47, 2.84], "Si87": [2.47, -1.26, -2.83]}}, "change of HSE06's formation energy in a cell of twice the area, eV": 0.0, "higher_forms_without_the_electronic_search": {"r²SCAN": [{"eV_higher": 0.1, "net_spin_moment_mu_B": 0, "new_bonds_angstrom": {"Si92–Hf241": 2.53, "Si97–Hf241": 2.79, "Si112–Hf241": 2.54, "Si117–Hf241": 2.53}}]}}], "charges_tried_and_not_held": {"HSE06": {"+1": "a hole lay in the stack's own filled states, wholly or in part"}, "r²SCAN": {"+1": "a hole lay in the stack's own filled states, wholly or in part", "−1": "an electron lay in the stack's own empty states, wholly or in part", "−2": "an electron lay in the stack's own empty states, wholly or in part"}}, "agreement_of_the_functionals": {"formation_energies_of_one_sign": "2 of 2"}, "run_times": ["r²SCAN relaxation in our DFT code (240 atoms): 38 s on 16 vCPUs (AMD EPYC).", "search of the defect's forms with the learned potential PET-MAD, 2 runs (240 atoms): 241 to 265 s each on 16 vCPUs (AMD EPYC).", "r²SCAN single point with a search for lower states in our DFT code (240 atoms): 121 s on 16 vCPUs (AMD EPYC).", "r²SCAN rough single points on the proposed forms in our DFT code, 2 runs (240 atoms): 40 to 122 s each on 16 vCPUs (AMD EPYC 9755).", "r²SCAN relaxation in our DFT code, 19 runs (240 atoms): 11 to 23 s each on one H100.", "relaxations with a learned potential, and not DFT, 4 runs (240 atoms): 6 to 12 s each on one shared H100.", "r²SCAN single point with a search for lower states in our DFT code, 2 runs (240 atoms): 19 to 20 s each on one H100.", "HSE06 relaxation in our DFT code, 2 runs (240 to 480 atoms): 15 to 34 s each on one H200.", "HSE06 single point with a search for lower states in our DFT code (240 atoms): 36 s on one H200.", "HSE06 relaxation in our DFT code, 6 runs (240 to 480 atoms): 16 to 46 s each on one H100.", "HSE06 single point with a search for lower states in our DFT code, 2 runs (240 atoms): 47 to 49 s each on one H100.", "HISS single point with a search for lower states in our DFT code, 2 runs (240 atoms): 71 to 79 s each on one H100.", "HISS single point with a search for lower states in our DFT code (240 atoms): 59 s on one H200.", "TASK single point with a search for lower states in our DFT code, 2 runs (240 atoms): 21 to 22 s each on one H100.", "TASK single point with a search for lower states in our DFT code (240 atoms): 140 s on 16 vCPUs (AMD EPYC)."]}